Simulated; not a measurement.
{"material": "Hf0.5Zr0.5O2 with Cd on 3.12% of the cation sites and compensating vacancies on 1.56% of the O sites, stress-free", "wanted": "its permittivity, stiffness and piezoelectric constants", "series": ["Hf0.5Zr0.5O2 with 1 X on cation sites and 1 anion vacancy, in a cell of 32 formula units, stress-free: the element X changes", "Fluorite oxides with 1 Cd on cation sites and 1 anion vacancy, in a cell of 32 formula units, stress-free: the host changes", "Hf0.5Zr0.5O2 with n Cd on cation sites and n anion vacancies, in a cell of 32 formula units, stress-free: the number n changes"], "method": "Plane-wave PAW DFT in our DFT code, at 0 K, in a neutral periodic cell of 32 formula units, Zr16Hf15CdO63, with a smooth cutoff centred at 570 eV (510 in HSE06). Structures were searched with the learned potential PET-MAD, and relaxed on the forces of r²SCAN+rVV10. The cations are in one fixed quasi-random arrangement. Vacancies and guest anions are on the lowest sites that a search of each stress-free phase found. The search for the tetragonal phase leans against forms in which Hf and Zr lose their eighth bond, so such a form can lie lower. The cell's edges are relaxed and its angles held, but for the monoclinic one. Values in r²SCAN, PBEsol, LDA and HSE06 are each relaxed again in that functional, on its own lattice. Gaps are between the last filled and the first empty level on four k-points that include Γ, after a search for lower electronic states. Optical permittivities and Born charges are by perturbation theory, on k-points that our DFT code refines. The ions' harmonic response, the stiffness and the Berry phases are by finite differences on the k-point (¼, ¼, ¼), and in HSE06 on those four points.", "definitions": "Permittivities are relative and at fixed strain, stiffnesses are at fixed field, and piezoelectric constants are the proper ones. All are those of one domain, with no part from moving walls, hopping defects or a change of phase. Axes 1, 2 and 3 are x, y and z, which lie along or near each cell's a, b and c. In the polar phase a is the long axis, and c points along the polarisation as counted from the fluorite structure. The tetragonal phase has a cell like the fluorite's, and its fourfold axis is that of its largest shift, which is usually a. d33f is along c, with the plane across it clamped. A mean is a third of the trace. The effective polar frequency is that at which one vibration with all the Born charges' strength would give the ions' part of the permittivity. The shifts are means along axis 3, for a field or a strain along it, and linearity is tested only there. Coordinations are Hoppe's effective ones.", "known_errors": ["Mean errors of r²SCAN+rVV10 against measurements at room temperature, with marks that were set beforehand: monoclinic and polar fluorites' static permittivity, 17% on 4 values (mark 25%); bulk yttria-stabilised zirconia's static permittivity, 21% on 4 values (mark 20%) and 44% on 1 change with doping, which misses; doped tetragonal and cubic films' static permittivity, 41% on 6 values (mark 25%), which misses; yttria-stabilised zirconia's optical permittivity, 9% on 1 value (mark 10%).", "For HfO2 and its alloys alone, the sizes were off by these amounts: static permittivity −31 to +145% (8 values).", "For ZrO2 and its alloys alone, the sizes were off by these amounts: static permittivity −11 to +27% (6 values); optical permittivity +9% (1 value).", "Laboratories differ by up to about half on these permittivities. Stiffnesses, piezoelectric constants, strained films and uncompensated vacancies weren't checked against measurements.", "Against denser k-meshes, in one or two doped cells, the semilocal permittivities, stiffnesses and e33 moved by 0.2% at most, and the shears' e by under 2%, but the one k-point splits tetragonal HfO2's two equal principal values by up to 6%.", "In 16 polar cells VASP, along our DFT code's patterns of shifts, differed on average by 2.9% in the ions' part of ε33, 3.7% in e33 and 0.6% in C33.", "In 3 doped hafnias, the standard deviation between two or three quasi-random arrangements was 0 to 2% in the monoclinic phase's mean static permittivity, 1 to 5% in the polar one's, 18 to 39% in the tetragonal one's and 7 to 43% in e33.", "In 5 doped zirconias, the standard deviation between two or three quasi-random arrangements was 0 to 1% in the monoclinic phase's mean static permittivity, 1 to 10% in the polar one's, 2 to 7% in the tetragonal one's and 3 to 32% in e33."], "phases": {"polar orthorhombic (Pca2₁)": {"mean_static_permittivity": {"r²SCAN+rVV10": 22.9, "r²SCAN": 23.6, "PBEsol": 24.2, "LDA": 22.8, "HSE06": 22.7}, "static_permittivity_11_22_33": {"r²SCAN+rVV10": [20.1, 24.2, 24.4], "r²SCAN": [20.6, 25.1, 25.1], "PBEsol": [21.3, 26.1, 25.2], "LDA": [20.2, 24.5, 23.8], "HSE06": [19.8, 24.0, 24.2]}, "mean_optical_permittivity": {"r²SCAN+rVV10": 4.88, "r²SCAN": 4.85, "PBEsol": 5.31, "LDA": 5.31, "HSE06": 4.53}, "e33_C_per_m2": {"r²SCAN+rVV10": -1.34, "r²SCAN": -1.18, "PBEsol": -1.26, "LDA": -1.45, "HSE06": -1.14}, "e31_C_per_m2": {"r²SCAN+rVV10": -1.34, "r²SCAN": -1.6, "PBEsol": -1.3, "LDA": -0.97, "HSE06": -1.67}, "e32_C_per_m2": {"r²SCAN+rVV10": -1.6, "r²SCAN": -1.59, "PBEsol": -1.52, "LDA": -1.49, "HSE06": -1.52}, "e15_C_per_m2": {"r²SCAN+rVV10": -0.17, "r²SCAN": -0.23, "PBEsol": -0.18, "LDA": -0.1, "HSE06": -0.25}, "e24_C_per_m2": {"r²SCAN+rVV10": 0.65, "r²SCAN": 0.64, "PBEsol": 0.68, "LDA": 0.71, "HSE06": 0.55}, "d33_pm_per_V": {"r²SCAN+rVV10": -2.0, "r²SCAN": -1.3, "PBEsol": -1.9, "LDA": -2.7, "HSE06": -1.2}, "d31_pm_per_V": {"r²SCAN+rVV10": -1.8, "r²SCAN": -3.1, "PBEsol": -1.9, "LDA": -0.4, "HSE06": -3.5}, "d32_pm_per_V": {"r²SCAN+rVV10": -2.8, "r²SCAN": -2.6, "PBEsol": -2.8, "LDA": -2.8, "HSE06": -2.2}, "d15_pm_per_V": {"r²SCAN+rVV10": -2.0, "r²SCAN": -2.9, "PBEsol": -2.2, "LDA": -1.1, "HSE06": -3.2}, "d24_pm_per_V": {"r²SCAN+rVV10": 7.5, "r²SCAN": 7.6, "PBEsol": 8.5, "LDA": 8.4, "HSE06": 6.4}, "d33f_pm_per_V": {"r²SCAN+rVV10": -3.51, "r²SCAN": -3.07, "PBEsol": -3.42, "LDA": -3.8, "HSE06": -2.89}, "C11_C22_C33_GPa": {"r²SCAN+rVV10": [379, 385, 383], "r²SCAN": [358, 384, 386], "PBEsol": [363, 369, 368], "LDA": [398, 387, 382], "HSE06": [354, 395, 396]}, "C23_C13_C12_GPa": {"r²SCAN+rVV10": [129, 119, 150], "r²SCAN": [129, 111, 140], "PBEsol": [127, 118, 146], "LDA": [135, 135, 165], "HSE06": [131, 107, 138]}, "C44_C55_C66_GPa": {"r²SCAN+rVV10": [86, 86, 122], "r²SCAN": [85, 81, 117], "PBEsol": [80, 81, 115], "LDA": [84, 89, 124], "HSE06": [87, 80, 117]}, "Hill_bulk_and_shear_moduli_GPa": {"r²SCAN+rVV10": [216, 107], "r²SCAN": [209, 104], "PBEsol": [209, 101], "LDA": [226, 106], "HSE06": [210, 106]}, "gap_eV": {"r²SCAN+rVV10": 3.59, "r²SCAN": 3.67, "PBEsol": 3.18, "LDA": 3.15, "HSE06": 4.78}, "lattice_constants_A": {"r²SCAN+rVV10": [5.25, 5.042, 5.082], "r²SCAN": [5.267, 5.053, 5.097], "PBEsol": [5.243, 5.036, 5.076], "LDA": [5.197, 4.998, 5.034], "HSE06": [5.257, 5.048, 5.091]}, "what_explains_them_in_r²SCAN+rVV10": {"volume_per_cation_site_A3": 33.63, "density_g_per_cm3": 8.111, "by_element": {"Cd": {"coordination": 5.7, "bond_A": 2.275, "bader_charge_e": 1.33, "mean_born_charge_e": 2.48, "shift_against_O_pm_per_MV_per_cm": 0.82, "shift_against_O_pm_per_percent_of_strain": -1.82}, "Hf": {"coordination": 6.7, "bond_A": 2.129, "bader_charge_e": 2.73, "mean_born_charge_e": 5.23, "shift_against_O_pm_per_MV_per_cm": 0.78, "shift_against_O_pm_per_percent_of_strain": -0.98}, "Zr": {"coordination": 6.7, "bond_A": 2.143, "bader_charge_e": 2.69, "mean_born_charge_e": 5.31, "shift_against_O_pm_per_MV_per_cm": 0.84, "shift_against_O_pm_per_percent_of_strain": -1.04}, "O": {"coordination": 3.4, "bond_A": 2.137, "bader_charge_e": -1.35, "mean_born_charge_e": -2.63}}, "largest_shear_stress_that_the_held_shape_leaves_GPa": 0.5, "anions'_mean_polar_shift_A": 0.279, "vacancies'_and_guest_anions'_sites": [{"what": "anion vacancy", "bonded_sites": ["Cd", "Hf", "Zr"], "nearest_dopant_A": 2.0}], "effective_polar_frequency_per_cm": 306, "ions'_part_of_the_permittivity_33": {"linear": 19.6, "between fields of ±1 MV/cm": 19.6}, "with_the_ions_clamped": {"e33_C_per_m2": 0.61, "C33_GPa": 428}, "ions'_part_of_e33_C_per_m2": {"linear": -1.95, "between strains of ±0.5%": -1.95}}}, "tetragonal (P4₂/nmc)": {"mean_static_permittivity": {"r²SCAN+rVV10": 59.2, "r²SCAN": 67.1, "PBEsol": 66.1, "LDA": 45.2, "HSE06": 65.2}, "static_permittivity's_principal_values": {"r²SCAN+rVV10": [19.1, 68.4, 90.0], "r²SCAN": [19.4, 83.8, 98.0], "PBEsol": [20.4, 76.1, 101.8], "LDA": [20.4, 53.6, 61.5], "HSE06": [19.6, 77.4, 98.7]}, "mean_optical_permittivity": {"r²SCAN+rVV10": 4.91, "r²SCAN": 4.88, "PBEsol": 5.36, "LDA": 5.39, "HSE06": 4.57}, "Hill_bulk_and_shear_moduli_GPa": {"r²SCAN+rVV10": [184, 65]}, "gap_eV": {"r²SCAN+rVV10": 4.09, "r²SCAN": 4.12, "PBEsol": 3.61, "LDA": 3.63, "HSE06": 5.23}, "lattice_constants_A": {"r²SCAN+rVV10": [5.181, 5.073, 5.073], "r²SCAN": [5.207, 5.085, 5.086], "PBEsol": [5.168, 5.066, 5.066], "LDA": [5.103, 5.025, 5.025], "HSE06": [5.191, 5.078, 5.077]}, "share_of_Hf_and_Zr_with_eight_bonds_of_those_that_vacancies_allow": {"r²SCAN+rVV10": 1.0, "r²SCAN": 1.0, "PBEsol": 1.0, "LDA": 1.0, "HSE06": 1.0}, "what_explains_them_in_r²SCAN+rVV10": {"volume_per_cation_site_A3": 33.33, "density_g_per_cm3": 8.184, "by_element": {"Cd": {"coordination": 6.3, "bond_A": 2.297, "bader_charge_e": 1.35, "mean_born_charge_e": 2.55, "shift_against_O_pm_per_MV_per_cm": 3.45}, "Hf": {"coordination": 6.5, "bond_A": 2.134, "bader_charge_e": 2.73, "mean_born_charge_e": 5.28, "shift_against_O_pm_per_MV_per_cm": 2.89}, "Zr": {"coordination": 6.7, "bond_A": 2.155, "bader_charge_e": 2.7, "mean_born_charge_e": 5.4, "shift_against_O_pm_per_MV_per_cm": 2.95}, "O": {"coordination": 3.3, "bond_A": 2.148, "bader_charge_e": -1.36, "mean_born_charge_e": -2.67}}, "largest_shear_stress_that_the_held_shape_leaves_GPa": 0.4, "anions'_mean_tetragonal_shift_along_a_b_c_A": [0.25, 0.0, 0.01], "vacancies'_and_guest_anions'_sites": [{"what": "anion vacancy", "bonded_sites": ["Cd", "Hf", "Hf", "Zr"], "nearest_dopant_A": 2.1}], "effective_polar_frequency_per_cm": 177, "ions'_part_of_the_permittivity_33": {"linear": 71.2, "between fields of ±1 MV/cm": 71.0}}}, "monoclinic (P2₁/c)": {"mean_static_permittivity": {"r²SCAN+rVV10": 18.3, "r²SCAN": 18.7, "PBEsol": 19.3, "LDA": 18.3, "HSE06": 18.0}, "static_permittivity's_principal_values": {"r²SCAN+rVV10": [15.2, 19.3, 20.5], "r²SCAN": [15.6, 19.7, 20.9], "PBEsol": [16.0, 20.2, 21.7], "LDA": [15.1, 19.2, 20.6], "HSE06": [15.3, 18.8, 20.0]}, "mean_optical_permittivity": {"r²SCAN+rVV10": 4.71, "r²SCAN": 4.67, "PBEsol": 5.1, "LDA": 5.11, "HSE06": 4.36}, "Hill_bulk_and_shear_moduli_GPa": {"r²SCAN+rVV10": [184, 93]}, "gap_eV": {"r²SCAN+rVV10": 3.98, "r²SCAN": 4.07, "PBEsol": 3.55, "LDA": 3.51, "HSE06": 5.21}, "lattice_constants_A": {"r²SCAN+rVV10": [5.29, 5.12, 5.207], "r²SCAN": [5.323, 5.144, 5.204], "PBEsol": [5.298, 5.124, 5.193], "LDA": [5.241, 5.076, 5.162], "HSE06": [5.321, 5.147, 5.19]}, "what_explains_them_in_r²SCAN+rVV10": {"angles_deg": [90.0, 90.0, 99.3], "volume_per_cation_site_A3": 34.8, "density_g_per_cm3": 7.84, "by_element": {"Cd": {"coordination": 5.6, "bond_A": 2.253, "bader_charge_e": 1.33, "mean_born_charge_e": 2.45, "shift_against_O_pm_per_MV_per_cm": 0.53}, "Hf": {"coordination": 6.7, "bond_A": 2.124, "bader_charge_e": 2.72, "mean_born_charge_e": 5.16, "shift_against_O_pm_per_MV_per_cm": 0.53}, "Zr": {"coordination": 6.6, "bond_A": 2.138, "bader_charge_e": 2.68, "mean_born_charge_e": 5.24, "shift_against_O_pm_per_MV_per_cm": 0.55}, "O": {"coordination": 3.4, "bond_A": 2.134, "bader_charge_e": -1.35, "mean_born_charge_e": -2.6}}, "largest_shear_stress_that_the_held_shape_leaves_GPa": 0.2, "vacancies'_and_guest_anions'_sites": [{"what": "anion vacancy", "bonded_sites": ["Cd", "Hf", "Zr"], "nearest_dopant_A": 2.1}], "effective_polar_frequency_per_cm": 346, "ions'_part_of_the_permittivity_33": {"linear": 14.5, "between fields of ±1 MV/cm": 14.5}}}}, "changes": {"from": "Hf0.5Zr0.5O2, stress-free", "the polar phase's mean static permittivity": {"r²SCAN+rVV10": 0.0, "r²SCAN": 0.0, "PBEsol": 0.0, "LDA": 0.1, "HSE06": 0.0, "methods_agree_on_the_sign": "too close to tell"}, "the polar phase's e33, in C/m²": {"r²SCAN+rVV10": 0.18, "r²SCAN": 0.19, "PBEsol": 0.18, "LDA": 0.16, "HSE06": 0.21, "methods_agree_on_the_sign": "yes"}, "the polar phase's d33 with its plane clamped, in pm/V": {"r²SCAN+rVV10": 0.37, "r²SCAN": 0.41, "PBEsol": 0.4, "LDA": 0.36, "HSE06": 0.43, "methods_agree_on_the_sign": "yes"}, "the tetragonal phase's mean static permittivity": {"r²SCAN+rVV10": -1.0, "r²SCAN": -10.2, "PBEsol": 2.7, "LDA": -1.0, "HSE06": 2.3, "methods_agree_on_the_sign": "no"}, "the monoclinic phase's mean static permittivity": {"r²SCAN+rVV10": -0.2, "r²SCAN": -0.1, "PBEsol": -0.1, "LDA": -0.2, "HSE06": -0.1, "methods_agree_on_the_sign": "too close to tell"}}, "r²SCAN+rVV10_structure_of_the_polar_phase": {"cell_A": [[10.501, 0.0, 0.0], [0.0, 10.083, 0.0], [0.0, 0.0, 10.165]], "fractional_positions": {"Cd": "0.9863 0.9940 0.9953", "Hf": "0.9824 0.9902 0.5031; 0.0146 0.7600 0.2504; 0.9821 0.4948 0.5024; 0.0156 0.2590 0.7459; 0.7331 0.7588 0.5006; 0.7312 0.2566 0.4999; 0.5168 0.7578 0.7498; 0.5154 0.7594 0.2510; 0.4884 0.4944 0.9982; 0.4830 0.4917 0.4978; 0.5179 0.2585 0.7484; 0.2629 0.9883 0.2525; 0.2329 0.7586 0.0012; 0.2319 0.7589 0.5003; 0.2515 0.2624 0.9879", "Zr": "0.0136 0.7598 0.7529; 0.9857 0.4874 0.9983; 0.0089 0.2639 0.2663; 0.7668 0.9899 0.7497; 0.7687 0.9884 0.2503; 0.7359 0.7595 0.0019; 0.7653 0.4902 0.7510; 0.7647 0.4940 0.2488; 0.7348 0.2561 0.0011; 0.4829 0.9891 0.0010; 0.4828 0.9893 0.5012; 0.5155 0.2573 0.2502; 0.2632 0.9873 0.7542; 0.2655 0.4954 0.7463; 0.2645 0.4924 0.2455; 0.2354 0.2567 0.4984", "O": "0.8617 0.8478 0.8689; 0.8821 0.8529 0.6226; 0.8677 0.8550 0.3781; 0.8739 0.8406 0.1319; 0.9353 0.5848 0.8187; 0.8161 0.5902 0.5694; 0.9331 0.5897 0.3213; 0.8148 0.5829 0.0640; 0.8690 0.3495 0.8748; 0.8825 0.3547 0.6237; 0.8640 0.3565 0.3781; 0.8885 0.3539 0.1275; 0.9312 0.0905 0.7965; 0.8122 0.0864 0.5610; 0.9362 0.0880 0.3210; 0.8241 0.0981 0.0792; 0.6137 0.8933 0.8758; 0.6319 0.8917 0.6251; 0.6156 0.8925 0.3758; 0.6304 0.8963 0.1259; 0.6812 0.6577 0.8183; 0.5658 0.6586 0.5684; 0.6826 0.6606 0.3201; 0.5660 0.6596 0.0733; 0.6168 0.3938 0.8741; 0.6328 0.3929 0.6240; 0.6149 0.3941 0.3752; 0.6352 0.3930 0.1240; 0.6801 0.1580 0.8213; 0.5651 0.1585 0.5714; 0.6827 0.1598 0.3204; 0.5642 0.1582 0.0700; 0.3678 0.8526 0.8763; 0.3813 0.8535 0.6265; 0.3656 0.8531 0.3757; 0.3825 0.8546 0.1261; 0.4344 0.5908 0.8195; 0.3171 0.5904 0.5672; 0.4322 0.5887 0.3167; 0.3154 0.5851 0.0654; 0.3721 0.3583 0.8688; 0.3852 0.3547 0.6212; 0.3638 0.3565 0.3702; 0.3890 0.3567 0.1190; 0.4269 0.0953 0.8249; 0.3144 0.0891 0.5719; 0.4305 0.0890 0.3204; 0.3023 0.0897 0.0717; 0.1229 0.8872 0.8744; 0.1310 0.8948 0.6250; 0.1155 0.8938 0.3777; 0.1368 0.8865 0.1310; 0.1827 0.6573 0.8229; 0.0681 0.6587 0.5716; 0.1840 0.6587 0.3221; 0.0710 0.6483 0.0781; 0.1216 0.3926 0.8743; 0.1335 0.3936 0.6230; 0.1141 0.3986 0.3748; 0.1332 0.3565 0.1210; 0.1755 0.1555 0.8306; 0.0653 0.1623 0.5650; 0.1789 0.1581 0.3165"}}, "run_times": ["one phase's search with PET-MAD, and its r²SCAN+rVV10 relaxations in our DFT code, 6 runs (95 atoms): 277 to 2,166 s each on 8 vCPUs (AMD EPYC).", "r²SCAN+rVV10 relaxations and responses to fields and strains, for 3 phases, in our DFT code (95 atoms): 4,152 s on 16 vCPUs (AMD EPYC).", "the phases relaxed again in r²SCAN, in our DFT code, with steps from PET-MAD (95 atoms): 205 s on 8 vCPUs (AMD EPYC).", "r²SCAN relaxations and responses to fields and strains, for 3 phases, in our DFT code (95 atoms): 2,095 s on 16 vCPUs (AMD EPYC).", "the phases relaxed again in PBEsol, in our DFT code, with steps from PET-MAD (95 atoms): 144 s on 8 vCPUs (AMD EPYC).", "PBEsol relaxations and responses to fields and strains, for 3 phases, in our DFT code (95 atoms): 1,558 s on 16 vCPUs (AMD EPYC).", "the phases relaxed again in LDA, in our DFT code, with steps from PET-MAD (95 atoms): 187 s on 8 vCPUs (AMD EPYC).", "LDA relaxations and responses to fields and strains, for 3 phases, in our DFT code (95 atoms): 1,217 s on 16 vCPUs (AMD EPYC).", "HSE06 relaxations and responses to fields and strains, for 3 phases, in our DFT code (95 atoms): 434 s on one H200."]}